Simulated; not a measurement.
{"formula": "ZnSnAs2", "space_group": "I-42d", "property": "sound speeds, the Debye temperature, and rough estimates of the thermal conductivity", "method": {"name": "Christoffel's equation for sound, starting from the crystal as relaxed in MS2", "program": "VASP 6.6.1", "run_in": "MS2", "by_quantity": ["Debye temperature, longitudinal speed of sound, transverse speed of sound: MS2, from the elastic constants"], "in_general": "The elastic constants, from strained cells in the ground state's own method, give the speeds and the Debye temperature. Cahill's model gives the conductivity of a glass, and Slack's formula a rough one for the crystal, with no scattering calculated and the anharmonicity guessed from Poisson's ratio. In our test on 51 measured crystals, with r²SCAN's elastic constants, Slack's was typically off by a factor of 2.6, either way. The ground state's own program gives the stresses. Our own scripts fit the elastic constants to them, and apply the published formulas."}, "structure": {"cell": {"a": 5.854, "c": 11.774}, "sites": [["Zn", "4a", 0, 0, 0], ["Sn", "4b", 0, 0, 0.5], ["As", "8d", 0.2229, 0.25, 0.125]], "relaxed_in": "MS2", "starting_structure": "a measured one from the Crystallography Open Database"}, "values": {"longitudinal_sound_speed_of_a_polycrystal_in_km/s": 4.38, "shear_sound_speed_of_a_polycrystal_in_km/s": 2.47, "Debye_mean_of_the_sound_speeds_in_km/s": 2.72, "highest_sound_speed_in_any_direction_in_km/s": 4.67, "lowest_sound_speed_in_any_direction_in_km/s": 1.98, "acoustic_impedance_of_a_polycrystal_in_MRayl": 24.1, "Debye_temperature_from_the_elastic_constants_in_K": 277, "least_lattice_thermal_conductivity_at_300_K_by_Cahill's_model_in_W/(m_K)": 0.57, "lattice_thermal_conductivity_at_300_K_by_Slack's_formula_in_W/(m_K)": 5.5}, "notes_on_the_results": {"notes": ["Sound, from the elastic constants by VASP's MS2: in a polycrystal 4.38 km/s lengthwise and 2.47 in shear, from a bulk modulus of 60.7 GPa, a shear modulus of 33.6 GPa and a density of 5.50 g/cm³. Its acoustic impedance is 24.1 MRayl.", "The three waves' speeds in km/s are 4.03, 2.85 and 2.84 along a; 4.09, 2.84 and 2.84 along c. Over all directions they range from 1.98 to 4.67.", "Debye temperature: 277 K, from a mean speed of 2.72 km/s, which is over the single crystal's directions and weights the slowest waves most.", "Cahill's model gives 0.57 W/(m K) at 300 K for the conductivity that its lattice would have as a glass, which is roughly the least that it could have.", "Slack's formula gives 5.5 W/(m K) at 300 K, for 8 atoms in the primitive cell and a Grüneisen parameter of 1.58, which is only guessed from Poisson's ratio, 0.27. No scattering of phonons was calculated."]}, "run_times": {"this_calculation": ["The learned potential PET-OMat, finite-difference Hessian to precondition DFT's relaxation, 4 runs (8 atoms): 9 to 10 s each on 4 vCPUs (AMD EPYC), summing to 39 s.", "VASP, MS2 relaxation in a fixed cell for the elastic constants, 4 runs (8 atoms, 12×12×12 k-mesh, 3 steps): 22 to 62 min each on 32 vCPUs, summing to 2.9 h.", "Together these used 92 vCPU-hours."]}}